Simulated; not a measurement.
{"formula": "Pb(NH3)2Cl2", "space_group": "C2/m", "property": "refractive index and optical absorption", "method": {"name": "r²SCAN with spin–orbit coupling, by independent particles, with the shift that would give HSE06's gap without the coupling, and without excitons, local fields or phonons", "program": "dft", "known_error": "In our tests it missed 15 measured gaps of compounds of Tl, Pb or Bi by 0.4 eV on average, mostly too low, and eight refractive indices were 4% too high."}, "notes": ["Each transition is smeared by 0.1 eV, which limits how well an onset is placed.", "Local fields would lower the index and the absorption most for light polarised perpendicular to its chains.", "In our tests on five halides of Tl or Pb, HSE06's gap with the coupling was 0.4 to 1.0 eV narrower than the measured one.", "The remaining notes are on the crystal's structure and ground state.", "Without spin–orbit coupling, the gap in r²SCAN+rVV10 of a halide of Tl or Pb is typically about 10% too narrow.", "With spin–orbit coupling a gap in r²SCAN+rVV10 is usually too narrow, so it needn't be nearer the real one than the gap without."], "values": {"refractive_index_at_long_wavelengths": 1.77, "electronic_permittivity": 3.15, "refractive_index_at_589_nm": 1.83, "refractive_index_at_589_nm_by_polarisation": {"at 45° from c": 1.75, "at 41° from a": 1.85, "along b": 1.87}, "birefringence_at_long_wavelengths": 0.106, "birefringence_at_589_nm": 0.122, "abbe_number": 21, "onset_of_direct_absorption_at_1_per_μm_eV": 4.15, "onset_above_band_gap_eV": 0.34, "onset_of_direct_absorption_at_10_per_μm_eV": 4.34, "direct_absorption_at_589_nm_per_μm": 0, "efficiency_of_an_ideal_solar_cell_0.5_μm_thick_by_direct_absorption_percent": 0.0}, "structure": {"cell": {"a": 13.128, "b": 4.3, "c": 5.931, "beta": 94.41}, "sites": [["Pb", "2a", 0, 0, 0], ["N", "4i", 0.1394, 0, 0.3478], ["H", "4i", 0.2101, 0, 0.288], ["H", "8j", 0.1345, 0.1886, 0.4501], ["Cl", "4i", 0.3888, 0, 0.2008]], "relaxed_in": "r²SCAN+rVV10", "starting_structure": "a calculated one from the Alexandria database"}, "ground_state": {"method": "r²SCAN+rVV10", "program": "dft", "energy_above_hull_meV_per_atom": 9, "magnetic_order": "none"}, "notes_on_the_results": {"notes": ["Every transition is moved up by 0.64 eV, which without the coupling would make the least direct gap 4.58 eV, as in HSE06. The coupling narrows r²SCAN's least direct gap by 0.44 eV, to 3.51 eV, which the shift makes 4.15 eV. It narrows r²SCAN's band gap by 0.43 eV, and the same change turns the 4.24 eV in HSE06 into 3.80 eV.", "All polarisations reach 1 per μm together, at 4.15 eV.", "Up to 11 eV, the mean ε₂, smoothed by 0.1 eV, has peaks of 2.6 at 4.8 eV, 5.3 at 6.1 eV and 3.3 at 7.8 eV.", "Without the coupling, by the same functional and shift, absorption would reach 1 per μm at 4.58 eV, which is 0.34 eV above its band gap of 4.24 eV; the spread between polarisations would be 0.56 eV; the index at 589 nm would be 1.79; the Abbe number would be 25.3; a film's efficiency would be 0.0%.", "The remaining notes are on the crystal's structure and ground state.", "The crystal's relaxation began in space group P-1 with 11 atoms in the primitive cell, and ended within 0.03 Å of the higher symmetry of space group C2/m.", "The crystal lies 9 meV per atom above another structure of this formula, one built by analogy with a form of MgN₂H₆Cl₂, in space group Imma."]}, "run_times": {"this_property": ["r²SCAN single point (11 atoms, 60 k-points): 5 s on 4 vCPUs (AMD EPYC).", "r²SCAN single point (11 atoms, 270 k-points): 9 s on 16 vCPUs (Intel Xeon).", "r²SCAN single point with band energies, 2 runs (11 atoms, 60 k-points): 8 s (bands at 196 k-points) and 9 s (bands at 98 k-points) on 16 vCPUs (Intel Xeon).", "r²SCAN single point with band energies (11 atoms, 60 k-points, bands at 30 k-points): 13 s on 4 vCPUs (Intel Xeon).", "HSE06 single point with band energies (11 atoms, 40 k-points, bands at 6 k-points): 7 s on 16 vCPUs (AMD EPYC).", "r²SCAN+SOC single point with band energies (11 atoms, 60 k-points, with a search for the band edges over many further k-points): 5 s on 16 vCPUs (AMD EPYC).", "r²SCAN+SOC single point with independent-particle optics (11 atoms, 84 k-points, 2,268-point k-mesh for the optics, 116 bands): 2.6 min on 16 vCPUs (AMD EPYC).", "r²SCAN single point with independent-particle optics (11 atoms, 84 k-points, 2,268-point k-mesh for the optics, 58 bands): 47 s on 16 vCPUs (Intel Xeon).", "r²SCAN single point with independent-particle optics (11 atoms, 112 k-points, 58 bands, k·p interpolation between the k-points): 55 s on 4 vCPUs (Intel Xeon).", "Together these used 69 vCPU-minutes."]}}